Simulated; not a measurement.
{"material": "amorphous SiO₂/largely crystalline HfO₂ with an oxide layer of 75% Ba and 25% Ag", "family": "dipole layers between amorphous silica and largely crystalline hafnia", "design": {"dopant": "Ba", "codopant": "Ag", "share": 25}, "added_cations_1e14_per_cm2": {"Ag": 1.81, "Ba": 5.44}, "method": "Learned potentials made this structure. NEP89 quenched the two films, and PET-MAD relaxed them, and then, with every mass set to 25 u, melted the middle of the stack at 5000 K, held it at 3200 K for 4.5 ps, cooled it to 1400 K in 9 ps and then to 100 K, and relaxed it. r²SCAN at 500 eV (PAW, Γ point, dipole correction) then relaxed it for up to 12 steps, towards 0.12 eV/Å. Atoms tagged 0 stayed where the potentials put them, and those tagged 2 moved as one body. The undoped stacks' and crystalline oxides' values were calculated beforehand in the DFT code, with the same PAW files. A threshold shift is the vacuum step of a blank, which is the same stack with a layer of HfO₂, less this stack's.", "check_against_measurements": "This method missed its check: for six elements, differences between mean shifts were 0.32 V off, where 0.25 was allowed and predicting no change gives 0.44. That supports a large change's direction, and not its size. The other quantities are unchecked. No measured shift was compared for Ag. No measured shift was compared for Ba.", "limits": "There is no silicon channel, gate metal or fixed charge, and the layer was put at the interface by hand. The potentials have no explicit long-range electrostatics. PET-MAD's energies favour large dipoles more than r²SCAN's do, so it probably exaggerates differences between layers. The slab's free faces can set its gap. The melt's height is fixed by an assumed volume for each oxide, which the added thickness mostly repeats.", "note": "This is one small glass. Its step scatters from glass to glass by 0.6 to 1.2 V, depending on the layer, so only the mean of many is a prediction. A state's shares are as the DFT code divides it among the atoms, and another division would give other shares.", "zero_of_the_shifts": "The blank only adds HfO₂ to HfO₂, which should shift nothing, yet its vacuum step lies 0.26 ± 0.05 V from that of the stack with no layer, for an unknown cause. So the zero of these shifts is unsure by about that much, and those from the blank were mostly more negative than the measured ones.", "threshold_shift_of_all_cells_V": {"mean": -1.365, "standard_error": 0.095, "cells": 126, "mean_from_the_stack_with_no_layer": -1.102}, "r2SCAN": {"vacuum_step_hafnia_less_silica_eV": 0.164, "slab_gap_eV": 3.243, "highest_filled_state_shares": {"O": 0.95, "Si": 0.0, "Hf": 0.05, "Ba": 0.0, "Ag": 0.0}, "lowest_empty_state_shares": {"O": 0.43, "Si": 0.04, "Hf": 0.05, "Ba": 0.13, "Ag": 0.34}, "threshold_shift_V": -1.581, "largest_force_left_eV_per_angstrom": 0.09, "dopants": {"Ag": {"effective_coordination_number": 3.52, "oxygen_bond_angstrom": 2.346, "share_of_its_oxygens_on_Si": 1.0, "share_of_its_oxygens_on_Hf": 0.0}, "Ba": {"effective_coordination_number": 6.39, "oxygen_bond_angstrom": 2.774, "share_of_its_oxygens_on_Si": 0.67, "share_of_its_oxygens_on_Hf": 0.43}}, "Si_O_Si_bridges": 42, "oxygens_on_one_Si": 13, "O_O_bonds": 0}, "structure_from_the_learned_potentials": {"cell_angstrom": [10.5, 10.5, 29.0], "elements": "O O O O O O Si O O O O O Si Si O O Si O O Si O O Si Si O O O Si O Si Si O O O O O Si O O O Si O O Si Si Si O Si Si Si Si Si O O Si Si O O O O O Si O O Si O O O O O O O Hf O Hf Hf O Hf Hf Hf O Hf O O O O O O O Hf Hf O Hf Hf O O O O Hf O O O Hf O O O O Hf O O O O O Hf O O O Hf Hf Hf O Hf O O O Hf Hf O O O O O O O O O O Hf Hf O O O Hf O Ba Ba O Ba Ba Ba O O Ba O Ag O Ag O O", "tags": "110111010000111101000011111101010110011010100010111110011111100110000001211121212222122121212111212211212112111221112111122221221122122221211122111111111111111", "positions_angstrom": [[7.189, 6.153, 14.995], [10.255, 9.312, 14.763], [5.738, 10.232, 6.123], [4.237, 5.164, 15.616], [3.821, 4.98, 12.95], [2.193, 1.772, 9.317], [6.43, 6.566, 7.351], [8.893, 5.227, 9.828], [1.25, 0.537, 7.236], [0.655, 1.933, 5.115], [3.642, 8.702, 6.561], [6.142, 5.999, 8.873], [5.175, 4.476, 11.9], [5.173, 6.784, 9.837], [10.056, 1.255, 8.92], [5.888, 8.008, 10.612], [0.728, 7.141, 7.752], [4.188, 0.94, 10.661], [9.621, 7.134, 5.205], [8.644, 1.46, 8.09], [10.139, 5.967, 7.509], [3.02, 0.403, 5.443], [3.807, 5.942, 14.267], [9.379, 3.12, 13.071], [1.461, 0.076, 16.548], [9.074, 3.37, 11.493], [8.582, 7.75, 10.469], [3.982, 1.513, 12.218], [0.461, 9.756, 5.01], [6.479, 7.466, 14.216], [0.999, 1.764, 8.272], [4.556, 5.674, 10.822], [2.16, 6.698, 7.1], [0.526, 7.124, 9.398], [2.386, 9.657, 9.984], [4.944, 6.432, 6.636], [1.363, 0.512, 5.619], [7.964, 2.636, 9.09], [7.607, 9.936, 11.541], [7.773, 0.113, 7.864], [3.183, 0.425, 9.459], [8.379, 9.39, 5.693], [6.341, 3.484, 15.164], [7.14, 9.61, 6.75], [4.124, 10.233, 6.5], [3.674, 7.267, 7.272], [4.471, 0.445, 13.296], [10.28, 2.947, 6.1], [9.714, 6.551, 10.38], [7.331, 8.373, 11.344], [0.127, 0.154, 15.581], [8.064, 3.864, 10.281], [2.425, 1.954, 12.547], [0.056, 8.493, 7.156], [9.87, 8.713, 5.704], [1.746, 2.373, 13.988], [2.791, 2.818, 15.128], [0.01, 6.48, 11.754], [2.464, 6.854, 14.333], [6.327, 5.033, 12.917], [0.468, 3.398, 13.547], [9.252, 5.818, 6.153], [8.962, 2.128, 6.638], [6.629, 8.736, 15.156], [7.01, 4.66, 14.296], [9.746, 4.379, 5.509], [3.961, 7.389, 8.867], [6.796, 8.162, 7.414], [7.65, 5.815, 6.558], [4.055, 0.388, 7.994], [0.745, 3.134, 7.416], [0.862, 1.059, 14.37], [5.256, 6.74, 22.46], [7.199, 1.775, 18.384], [4.421, 3.267, 16.477], [10.435, 8.239, 19.847], [5.256, 2.856, 23.933], [7.058, 8.273, 19.815], [3.506, 4.152, 23.563], [1.744, 0.436, 18.54], [1.756, 2.857, 23.935], [7.007, 9.403, 23.561], [0.006, 0.373, 22.175], [7.006, 2.902, 21.979], [9.267, 0.712, 16.34], [5.258, 8.108, 23.931], [5.256, 0.048, 23.985], [10.406, 9.664, 18.353], [3.504, 2.901, 21.978], [1.914, 5.961, 18.656], [3.506, 9.402, 23.561], [5.369, 9.553, 19.989], [7.004, 4.152, 23.563], [10.363, 3.077, 19.936], [3.384, 2.008, 18.169], [1.519, 4.28, 19.705], [3.506, 0.374, 22.171], [5.186, 1.306, 16.51], [8.754, 6.738, 22.461], [0.01, 8.153, 21.974], [3.61, 9.919, 18.202], [8.777, 1.696, 20.388], [0.006, 9.4, 23.562], [1.818, 1.758, 20.301], [3.507, 5.625, 22.174], [0.273, 6.907, 18.176], [5.197, 4.376, 20.164], [1.756, 6.738, 22.459], [8.712, 4.063, 19.344], [3.486, 4.546, 18.11], [6.812, 6.955, 18.267], [8.756, 8.107, 23.932], [8.756, 0.049, 23.99], [6.892, 3.195, 19.801], [8.921, 1.636, 13.366], [3.58, 7.121, 18.333], [0.007, 2.9, 21.981], [5.401, 0.541, 18.432], [8.808, 0.415, 18.694], [3.423, 3.155, 19.8], [8.727, 9.506, 20.141], [5.257, 1.489, 22.46], [3.507, 8.152, 21.976], [1.756, 5.298, 23.986], [5.256, 5.298, 23.988], [5.238, 5.779, 18.639], [1.756, 1.488, 22.462], [8.757, 2.858, 23.936], [5.207, 1.791, 20.139], [6.059, 4.033, 17.831], [8.752, 5.298, 23.989], [7.005, 5.624, 22.173], [1.803, 6.966, 20.34], [7.01, 8.153, 21.975], [1.756, 8.107, 23.93], [7.008, 0.376, 22.173], [1.757, 0.048, 23.988], [3.629, 8.536, 19.853], [0.005, 4.152, 23.565], [1.798, 9.475, 19.973], [5.242, 7.024, 20.341], [8.787, 7.045, 20.343], [8.758, 1.49, 22.464], [0.004, 5.625, 22.175], [8.776, 7.987, 16.522], [10.166, 10.312, 12.13], [10.499, 1.846, 18.396], [2.412, 7.413, 11.387], [6.818, 0.7, 14.455], [3.522, 9.448, 15.385], [4.882, 2.868, 12.131], [7.13, 9.756, 18.153], [8.568, 3.358, 16.767], [8.591, 4.206, 14.045], [0.705, 5.703, 13.766], [4.896, 7.195, 13.984], [6.554, 1.179, 10.594], [7.289, 7.666, 12.811], [6.533, 4.036, 10.721]]}, "structure_after_r2SCAN": {"cell_angstrom": [10.5, 10.5, 29.0], "elements": "O O O O O O Si O O O O O Si Si O O Si O O Si O O Si Si O O O Si O Si Si O O O O O Si O O O Si O O Si Si Si O Si Si Si Si Si O O Si Si O O O O O Si O O Si O O O O O O O Hf O Hf Hf O Hf Hf Hf O Hf O O O O O O O Hf Hf O Hf Hf O O O O Hf O O O Hf O O O O Hf O O O O O Hf O O O Hf Hf Hf O Hf O O O Hf Hf O O O O O O O O O O Hf Hf O O O Hf O Ba Ba O Ba Ba Ba O O Ba O Ag O Ag O O", "tags": "110111010000111101000011111101010110011010100010111110011111100110000001211121212222122121212111212211212112111221112111122221221122122221211122111111111111111", "positions_angstrom": [[7.225, 6.157, 14.834], [10.468, 9.289, 14.323], [5.738, 10.232, 6.123], [4.507, 5.151, 15.462], [3.874, 4.86, 12.864], [2.2, 1.783, 9.3], [6.43, 6.566, 7.351], [8.829, 5.298, 9.738], [1.25, 0.537, 7.236], [0.655, 1.933, 5.115], [3.642, 8.702, 6.561], [6.142, 5.999, 8.873], [5.224, 4.437, 11.809], [5.181, 6.802, 9.83], [10.056, 1.245, 8.922], [5.923, 8.042, 10.548], [0.728, 7.141, 7.752], [4.259, 0.946, 10.561], [9.621, 7.134, 5.205], [8.644, 1.46, 8.09], [10.139, 5.967, 7.509], [3.02, 0.403, 5.443], [3.902, 5.852, 14.152], [9.49, 3.211, 12.892], [1.625, -0.041, 16.206], [9.135, 3.407, 11.318], [8.635, 7.818, 10.382], [4.046, 1.492, 12.116], [0.461, 9.756, 5.01], [6.489, 7.442, 14.054], [0.999, 1.764, 8.272], [4.573, 5.676, 10.791], [2.16, 6.698, 7.1], [0.541, 7.126, 9.389], [2.356, 9.695, 10.004], [4.944, 6.432, 6.636], [1.363, 0.512, 5.619], [7.976, 2.673, 9.001], [7.641, 9.985, 11.452], [7.773, 0.113, 7.864], [3.187, 0.427, 9.445], [8.379, 9.39, 5.693], [6.519, 3.409, 14.884], [7.14, 9.61, 6.75], [4.124, 10.233, 6.5], [3.674, 7.267, 7.272], [4.474, 0.385, 13.168], [10.28, 2.947, 6.1], [9.706, 6.566, 10.336], [7.376, 8.42, 11.254], [0.296, 0.074, 15.256], [8.064, 3.901, 10.175], [2.501, 1.986, 12.348], [0.056, 8.493, 7.156], [9.87, 8.713, 5.704], [1.826, 2.44, 13.777], [2.866, 2.891, 14.912], [-0.024, 6.392, 11.71], [2.527, 6.706, 14.284], [6.41, 5.051, 12.745], [0.587, 3.49, 13.302], [9.252, 5.818, 6.153], [8.962, 2.128, 6.638], [6.574, 8.712, 14.998], [7.121, 4.675, 14.112], [9.746, 4.379, 5.509], [3.961, 7.389, 8.867], [6.796, 8.162, 7.414], [7.65, 5.815, 6.558], [4.055, 0.388, 7.994], [0.745, 3.134, 7.416], [0.907, 1.16, 14.16], [5.435, 6.643, 22.082], [7.383, 1.664, 18.032], [4.575, 3.161, 16.223], [10.609, 8.128, 19.483], [5.435, 2.759, 23.555], [7.233, 8.161, 19.449], [3.685, 4.055, 23.185], [1.912, 0.348, 18.21], [1.935, 2.76, 23.558], [7.186, 9.306, 23.183], [0.185, 0.276, 21.797], [7.185, 2.806, 21.601], [9.403, 0.497, 16.041], [5.438, 8.011, 23.553], [5.435, -0.048, 23.607], [10.601, 9.568, 18.022], [3.683, 2.804, 21.6], [2.078, 5.876, 18.266], [3.685, 9.306, 23.183], [5.548, 9.456, 19.642], [7.183, 4.055, 23.185], [10.534, 2.989, 19.561], [3.537, 1.95, 17.822], [1.675, 4.202, 19.331], [3.685, 0.278, 21.793], [5.335, 1.217, 16.203], [8.933, 6.642, 22.083], [0.189, 8.056, 21.596], [3.783, 9.858, 17.886], [8.99, 1.589, 20.016], [0.186, 9.303, 23.184], [1.979, 1.674, 19.932], [3.686, 5.528, 21.796], [0.442, 6.809, 17.768], [5.371, 4.309, 19.804], [1.935, 6.642, 22.081], [8.883, 3.952, 18.949], [3.648, 4.46, 17.789], [6.984, 6.857, 17.889], [8.936, 8.01, 23.554], [8.935, -0.048, 23.612], [7.047, 3.122, 19.427], [9.007, 1.748, 13.237], [3.74, 7.056, 17.94], [0.186, 2.803, 21.603], [5.613, 0.435, 18.119], [8.99, 0.306, 18.353], [3.581, 3.09, 19.456], [8.906, 9.392, 19.788], [5.436, 1.392, 22.082], [3.686, 8.055, 21.598], [1.935, 5.201, 23.608], [5.435, 5.202, 23.61], [5.399, 5.705, 18.246], [1.935, 1.392, 22.085], [8.936, 2.761, 23.558], [5.386, 1.708, 19.776], [6.211, 3.901, 17.509], [8.932, 5.201, 23.611], [7.184, 5.528, 21.795], [1.977, 6.871, 19.95], [7.189, 8.056, 21.597], [1.935, 8.01, 23.552], [7.188, 0.28, 21.795], [1.936, -0.049, 23.61], [3.798, 8.442, 19.49], [0.184, 4.056, 23.187], [1.973, 9.386, 19.635], [5.406, 6.93, 19.951], [8.965, 6.933, 19.957], [8.937, 1.393, 22.086], [0.183, 5.528, 21.797], [8.926, 7.964, 16.175], [10.281, 10.454, 11.838], [10.678, 1.766, 18.004], [2.381, 7.346, 11.453], [6.903, 0.654, 14.165], [3.74, 9.3, 15.244], [5.006, 2.81, 12.078], [7.311, 9.643, 17.821], [8.782, 3.161, 16.414], [8.742, 4.349, 13.841], [0.574, 5.846, 13.841], [4.92, 7.14, 13.739], [6.61, 1.244, 10.557], [7.364, 7.681, 12.697], [6.522, 3.993, 10.595]]}, "run_times": ["melt and quench of 2 cells with the learned potential PET-MAD, 64 runs (159 atoms): 2,078 to 5,082 s each on 4 vCPUs (AMD EPYC, Intel Xeon).", "r²SCAN relaxation, 126 runs (159 atoms): 127 to 819 s each on 16 vCPUs (AMD EPYC, Intel Xeon).", "HSE06 single point, 4 runs (159 atoms): 568 to 1,014 s each on 16 vCPUs (AMD EPYC, Intel Xeon)."]}